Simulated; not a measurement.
{"formula": "KMnF3", "space_group": "Pm-3m", "property": "the elastic constants, and the bulk, shear and Young's moduli", "method": {"name": "small strains, starting from the crystal as relaxed in PBEsol", "program": "our DFT code", "run_in": "PBEsol", "as_run": ["Our DFT code strained the relaxed crystal, in PBEsol."], "in_general": "The cell is strained slightly along each independent direction, its atoms are relaxed, and the elastic constants are read from the stresses, in the ground state's own method and magnetic order. The moduli are Hill's means for a dense polycrystal at 0 K. They say how a perfect crystal gives at first, and nothing of when it yields or breaks. Our DFT code, VASP or ABINIT gives the forces and stresses, and our own scripts fit the constants to them. Outside our DFT code they also relax the atoms, and they correct VASP's stress for its cutoff."}, "notes": ["Our DFT code strained the relaxed crystal, in PBEsol."], "values": {"bulk_modulus_in_GPa": 69, "shear_modulus_in_GPa": 28, "Young's_modulus_in_GPa": 75}, "structure": {"cell": {"a": 4.163}, "sites": [["K", "1a", 0, 0, 0], ["Mn", "1b", 0.5, 0.5, 0.5], ["F", "3c", 0, 0.5, 0.5]], "relaxed_in": "PBEsol", "starting_structure": "a measured one from the Crystallography Open Database"}, "notes_on_the_results": {"notes": ["Elastic constants in GPa (atoms relaxed under strains of about 1%): C₁₁ = 120, C₁₂ = 44.1, C₄₄ = 23.2.", "A polycrystal, by Hill's mean: bulk modulus 69.4 GPa, shear modulus 28.3 GPa, Young's modulus 74.7 GPa, Poisson's ratio 0.32."]}, "run_times": {"this_calculation": ["Our DFT code, PBEsol relaxation in a fixed cell for the elastic constants, 3 runs (10 atoms, 5×5×5 k-mesh, spin-polarised, 1 step): 4 to 7 s each on 4 vCPUs (AMD EPYC), summing to 18 s."]}}